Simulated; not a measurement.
{"formula": "LaRhBi2", "space_group": "I4/mmm", "property": "magnetic ground state among collinear orders", "method": {"name": "r²SCAN+rVV10", "program": "dft", "known_error": "On metals with no moment on V to Ni or in an f shell in our tests, it told rightly whether a magnet has a net moment or is an antiferromagnet in 4 of 7, gave moments to 7 of 18 that have no magnetic order, and made weak magnets' moments several times too large. Its competing phases and elements may have used any of our builds. Put on one zero, their energies agreed within 0.13 meV per atom in nine of ten, but about one magnetic run in fifty ended in another state."}, "notes": ["The moments are spins alone, and a site's is that within a sphere whose radius is about 0.4 of its atom's shortest bond.", "The values with spin–orbit coupling rest on a further run, with no atom moved and the spins started along c. All the others leave it out.", "The polarisation is averaged over about 0.1 eV.", "The magnetic orders were compared without spin–orbit coupling, which is strong on Rh, and can change which is lowest."], "caution": "Some of these results are doubtful; see the notes after them.", "structure": {"cell": {"a": 4.618, "c": 19.899}, "sites": [["La", "4e", 0, 0, 0.1307], ["Rh", "4d", 0, 0.5, 0.25], ["Bi", "4c", 0, 0.5, 0], ["Bi", "4e", 0, 0, 0.3245]], "relaxed_in": "r²SCAN+rVV10", "starting_structure": "a calculated one from the Alexandria database"}, "values": {"magnetic_order": "ferromagnetic", "kind_of_order_is_decided_in_this_method": false, "net_moment_μB_per_formula_unit": 0.53, "magnetisation_T": 0.058, "site_moments_μB": {"Rh": 0.47}, "spin_polarisation_at_fermi_level_percent": 12, "with_spin_orbit": {"sizes_of_spin_moments_μB": {"Rh": 0.47}, "net_spin_moment_μB_per_formula_unit": 0.53}, "without_it_on_the_same_k_points": {"sizes_of_spin_moments_μB": {"Rh": 0.48}, "net_spin_moment_μB_per_formula_unit": 0.55}, "list_of_orders": [{"order": "parallel spins", "energy_meV_per_magnetic_atom": 0}, {"order": "spins opposed in none of the Rh–Rh pairs at 3.27 Å and all at 9.95 Å", "energy_meV_per_magnetic_atom": 2.6}, {"order": "spins opposed in half of the Rh–Rh pairs at 3.27 Å and none at 9.95 Å (0.2 μB on Rh)", "energy_meV_per_magnetic_atom": 11.2}, {"order": "spins opposed in half of the Rh–Rh pairs at 3.27 Å and all at 9.95 Å (0.2 μB on Rh)", "energy_meV_per_magnetic_atom": 11.3}]}, "ground_state": {"method": "r²SCAN+rVV10", "program": "dft", "energy_above_hull_meV_per_atom": 31}, "notes_on_the_results": {"notes": ["By their coarse meshes of k-points, the list's energies can be several meV off.", "Another structure of this formula, one from Alexandria in space group P4/nmm, lies 11 meV per atom below the crystal.", "The magnetic order is undecided, since the lowest states are too close to rank with confidence. One of them has opposed spins and no net moment, and the values are for another. DFT often gives a metal weak moments that the real one lacks, so this one's may not be real.", "This is the lowest state found from nine collinear starts. The list's distances and energies, per Rh, are from rougher runs with fewer k-points, on the structure relaxed from parallel spins. With the full k-points, and relaxed only where that promised a gain, the best other state lies 0.8 meV per Rh higher. The list leaves out further states, from +11.3 up."]}}